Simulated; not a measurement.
{"formula": "CuInS2", "space_group": "P3m1", "property": "electric field gradients and quadrupole couplings", "method": {"name": "r²SCAN", "program": "dft", "known_error": "In our tests on 74 crystals, 83 quadrupole couplings of various elements lay typically 10% from the measured ones, and within 25% four times in five, though small ones can be far off."}, "notes": ["The gradients are for atoms at rest. Vzz is the tensor's principal value of largest size. A coupling is the size of eQVzz/h, for the isotope's tabulated quadrupole moment Q (Stone, IAEA, INDC(NDS)-0833, 2021). A site's number counts its element's sites in the structure's order.", "Spin–orbit coupling is left out, which can move the gradients at and beside In. In our tests it moved some heavy elements' by next to nothing, and Bi's in Bi₂Se₃ by over half.", "The remaining notes are on the crystal's structure and ground state.", "r²SCAN puts Cu's and Ag's filled d levels too high, so such a compound's gap is typically 0.6 to 1.1 eV too narrow, and can close."], "caution": "Some of these results are doubtful; see the notes after them.", "structure": {"cell": {"a": 3.905, "c": 6.449}, "sites": [["Cu", "1a", 0, 0, 0], ["In", "1b", "1/3", "2/3", 0.4507], ["S", "1a", 0, 0, 0.6334], ["S", "1b", "1/3", "2/3", 0.0779]], "relaxed_in": "r²SCAN", "starting_structure": "a calculated one from the Materials Project"}, "values": {"sites": {"Cu": {"Vzz_1e21_V_per_m2": 6.26, "asymmetry": 0.0, "Vzz_axis": "along c (towards a neighbouring S)", "isotope": "63Cu", "quadrupole_coupling_size_MHz": 33.3, "highest_NQR_line_MHz": 16.6}, "In": {"Vzz_1e21_V_per_m2": -12.0, "asymmetry": 0.0, "isotope": "115In", "quadrupole_coupling_size_MHz": 224, "highest_NQR_line_MHz": 37.3}, "S1": {"Vzz_1e21_V_per_m2": -2.19, "asymmetry": 0.0, "isotope": "33S", "quadrupole_coupling_size_MHz": 3.67, "highest_NQR_line_MHz": 1.83}, "S2": {"Vzz_1e21_V_per_m2": 10.4, "asymmetry": 0.0, "isotope": "33S", "quadrupole_coupling_size_MHz": 17.4, "highest_NQR_line_MHz": 8.7}}}, "ground_state": {"method": "r²SCAN", "program": "dft", "energy_above_hull_meV_per_atom": 84, "magnetic_order": "none"}, "notes_on_the_results": {"notes": ["By Löwdin's projections, Cu's d orbitals hold 9.79 electrons, and dxy + dx²−y² − (dxz + dyz)/2 − dz² is +0.03, with z along the axis of Vzz. These counts move charge from anions to cations, so they compare only between sites with like neighbours, and to about 0.03 electron. A positive imbalance makes Vzz more positive, but uneven p orbitals, which aren't counted, often outweigh it.", "At In, S1 and S2, a coarser mesh of k-points may change the gradient by up to a quarter, or by 0.04 × 10²¹ V/m² where it is small.", "The remaining notes are on the crystal's structure and ground state.", "The crystal lies 84 meV per atom above another structure of this formula, a measured one (COD 9009929) in space group I-42d."]}, "run_times": {"this_property": ["r²SCAN single point with electric field gradients, 2 runs (4 atoms): 10 s (5,616 k-points) and 29 s (15,138 k-points) on 16 vCPUs (AMD EPYC).", "r²SCAN single point (4 atoms, 3,087 k-points): 33 s on 4 vCPUs (AMD EPYC).", "Together these used 13 vCPU-minutes."]}}